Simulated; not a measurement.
{"formula": "C8H4F3N", "space_group": "P2_1/c", "property": "electric field gradients and quadrupole couplings", "method": {"name": "r²SCAN+rVV10", "program": "dft", "known_error": "In our tests on 74 crystals, 83 quadrupole couplings of various elements lay typically 10% from the measured ones, and within 25% four times in five, though small ones can be far off."}, "notes": ["The gradients are for atoms at rest. Vzz is the tensor's principal value of largest size. A coupling is the size of eQVzz/h, for the isotope's tabulated quadrupole moment Q (Stone, IAEA, INDC(NDS)-0833, 2021). A site's number counts its element's sites in the structure's order.", "Our tests had no ²H, and no ¹⁴N in a molecule. Where water or a CH₃, NH₃ or NH₄ group turns, a measured coupling is an average, and can be far smaller.", "The remaining notes are on the crystal's structure and ground state.", "In a crystal of molecules, the gap in r²SCAN+rVV10 was typically 35 to 45% narrower than by G₀W₀ in our tests."], "caution": "Some of these results are doubtful; see the notes after them.", "values": {"sites": {"C1": {"Vzz_1e21_V_per_m2": -3.65, "asymmetry": 0.06}, "C2": {"Vzz_1e21_V_per_m2": 3.27, "asymmetry": 0.31}, "C3": {"Vzz_1e21_V_per_m2": -2.18, "asymmetry": 0.34}, "C4": {"Vzz_1e21_V_per_m2": 3.34, "asymmetry": 0.21}, "C5": {"Vzz_1e21_V_per_m2": 3.11, "asymmetry": 0.24}, "C6": {"Vzz_1e21_V_per_m2": -2.1, "asymmetry": 0.97}, "C7": {"Vzz_1e21_V_per_m2": 3.05, "asymmetry": 0.12}, "C8": {"Vzz_1e21_V_per_m2": -4.08, "asymmetry": 0.06}, "H1": {"Vzz_1e21_V_per_m2": 2.74, "asymmetry": 0.06, "isotope": "2H", "quadrupole_coupling_size_MHz": 0.189, "highest_NQR_line_MHz": 0.145}, "H2": {"Vzz_1e21_V_per_m2": 2.72, "asymmetry": 0.07, "isotope": "2H", "quadrupole_coupling_size_MHz": 0.188, "highest_NQR_line_MHz": 0.144}, "H3": {"Vzz_1e21_V_per_m2": 2.84, "asymmetry": 0.07, "isotope": "2H", "quadrupole_coupling_size_MHz": 0.196, "highest_NQR_line_MHz": 0.15}, "H4": {"Vzz_1e21_V_per_m2": 2.92, "asymmetry": 0.05, "isotope": "2H", "quadrupole_coupling_size_MHz": 0.202, "highest_NQR_line_MHz": 0.154}, "N": {"Vzz_1e21_V_per_m2": -8.05, "asymmetry": 0.08, "Vzz_axis": "towards a neighbouring C", "isotope": "14N", "quadrupole_coupling_size_MHz": 3.98, "highest_NQR_line_MHz": 3.06}, "F1": {"Vzz_1e21_V_per_m2": 27.3, "asymmetry": 0.05}, "F2": {"Vzz_1e21_V_per_m2": 27.3, "asymmetry": 0.04}, "F3": {"Vzz_1e21_V_per_m2": 27.1, "asymmetry": 0.05}}}, "structure": {"cell": {"a": 7.926, "b": 5.893, "c": 15.403, "beta": 109.05}, "sites": [["C", "4e", 0.1589, 0.2392, 0.071], ["C", "4e", 0.1654, 0.1869, 0.4162], ["C", "4e", 0.2034, 0.1166, 0.5075], ["C", "4e", 0.2115, 0.0487, 0.3549], ["C", "4e", 0.2838, 0.5937, 0.037], ["C", "4e", 0.2931, 0.6593, 0.8847], ["C", "4e", 0.3274, 0.7315, 0.9747], ["C", "4e", 0.3415, 0.6936, 0.317], ["H", "4e", 0.0982, 0.1528, 0.894], ["H", "4e", 0.1837, 0.1012, 0.2842], ["H", "4e", 0.3106, 0.6482, 0.1074], ["H", "4e", 0.3877, 0.6049, 0.4966], ["N", "4e", 0.1241, 0.1209, 0.1226], ["F", "4e", 0.1957, 0.6113, 0.2517], ["F", "4e", 0.4359, 0.6915, 0.7728], ["F", "4e", 0.4404, 0.5131, 0.3572]], "relaxed_in": "r²SCAN+rVV10", "starting_structure": "a measured one from the Crystallography Open Database"}, "ground_state": {"method": "r²SCAN+rVV10", "program": "dft", "energy_above_hull_meV_per_atom": 314, "magnetic_order": "none"}, "notes_on_the_results": {"notes": ["Among the atoms of N, Vzz lies along 2 different directions.", "By Löwdin's projections, N's p orbital along the axis of Vzz holds 1.49 electrons, and the two across it 1.11 each on average. These counts move charge from anions to cations, so they compare only between sites with like neighbours, and to about 0.03 electron. In our tests such counts followed large changes of a gradient, but not always those of about 10%.", "Where the asymmetry is near 1, Vzz's sign and axis say little.", "The remaining notes are on the crystal's structure and ground state.", "Its volume ends 7% smaller than in the measured structure from which it began. The calculation leaves out thermal and zero-point expansion."]}, "run_times": {"this_property": ["r²SCAN+rVV10 single point with electric field gradients (64 atoms, 60 k-points): 17 s on 16 vCPUs (AMD EPYC).", "r²SCAN+rVV10 single point (64 atoms, 60 k-points): 36 s on 16 vCPUs (Intel Xeon).", "Together these used 14 vCPU-minutes."]}}